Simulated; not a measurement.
{"series": "Ru(tmm)(CO)3* → Ru(CO)3* + tmm* (tmm is trimethylenemethane, C4H6), on the clean faces of conductors", "what_changes": "the face", "about": "These values are gathered from the members' own records, and the series may have further members that aren't given here. A pair of members is compared in the methods that have both. The methods disagree on it if two put it in opposite orders, each by more than any stated margin, and it's otherwise too close to tell if one is within that margin. Signs are counted likewise. A percentage is null where the mean size is within the margin. Agreement between methods doesn't show that they're right.", "quantities": [{"quantity": "the reaction's energy, in eV", "methods_and_checks": ["Plane-wave PAW DFT. rev-vdW-DF2 made the structures and vibrations, from starts that learned potentials proposed, and r²SCAN+rVV10, optB88-vdW and RPBE are single points on those structures. optB88-vdW is close kin to rev-vdW-DF2, so their agreement shows little, and RPBE has no dispersion, so it binds large fragments too weakly. A star marks what is adsorbed. Each fragment is alone in its cell on a clean face, where a film that grows is crowded and rough. Energies are electronic, with no zero-point energy unless they say so. Against 9 binding energies of H, O and small molecules on Ru, Rh and Ir, derived from measurements, the mean absolute error was 0.33 eV (29% of the mean size) in rev-vdW-DF2, 0.49 (43%) in r²SCAN+rVV10, 0.33 (29%) in optB88-vdW and 0.29 (25%) in RPBE. In rev-vdW-DF2, all of them were too strong. RPBE's error is mostly that of NH₃ and two alkanes, which it binds too weakly or not at all. In rev-vdW-DF2, 7 differences between them of over 0.2 eV (0.61 on average) were 25% off, and 100% had the right sign. So rev-vdW-DF2 missed our pass mark (0.2 eV and 25%, with differences under 50% off and 85% right in sign). Trends between faces are barely tested. No measured case had a halogen, a precursor or a large ligand, or was on Mo or a compound. In all 26 whole reactions that were checked against tabulated enthalpies (of metal halides, carbonyls and RuO₄), all four methods put the way from the gaseous precursor to the film too far uphill, by a mean 1.6 to 1.9 eV a molecule (47% to 57% of the mean size). Their spread doesn't show this error, and how it's shared among the steps is unknown."], "members": [{"member": "CsCl-type RuSi(110)", "note": "Ru(tmm)(CO)3* is taken as it lands from the gas, with no full bond from its Ru to the slab. A form with one may be much lower, and may be the one in which it lands on another face.", "rev-vdW-DF2": -2.02, "r²SCAN+rVV10": -2.06, "optB88-vdW": -1.93, "RPBE": -1.0}, {"member": "Ru(0001)", "note": "Ru(CO)3* has a ligand that touches its Ru only by another atom than the usual C, which is 2.60 Å away.", "rev-vdW-DF2": -1.14, "r²SCAN+rVV10": -1.18, "optB88-vdW": -1.15, "RPBE": -1.01}, {"member": "Ru(10-11)", "note": "Ru(CO)3* has a ligand that touches its Ru only by another atom than the usual C, which is 2.82 Å away.", "rev-vdW-DF2": -0.61, "r²SCAN+rVV10": -0.61, "optB88-vdW": -0.61, "RPBE": -0.48}, {"member": "Ru(10-15)", "rev-vdW-DF2": -0.83, "r²SCAN+rVV10": -0.87, "optB88-vdW": -0.87, "RPBE": -1.05}, {"member": "RuAl(100)", "note": "Ru(tmm)(CO)3* is taken as it lands from the gas, with no full bond from its Ru to the slab. A form with one may be much lower, and may be the one in which it lands on another face.", "rev-vdW-DF2": -2.79, "r²SCAN+rVV10": -2.73, "optB88-vdW": -2.75, "RPBE": -2.91}, {"member": "RuAl(110)", "note": "Ru(tmm)(CO)3* has a pose 0.35 eV lower in rev-vdW-DF2 that counts as broken, though its Ru–C distance is only 2.81 Å, so its energy depends on where a bond is taken to end.", "rev-vdW-DF2": -1.09, "r²SCAN+rVV10": -1.37, "optB88-vdW": -0.96, "RPBE": -0.86}], "agreement": {"margin": 0.05, "all methods but RPBE": {"on_each_member's_sign": {"agree": 6, "disagree": 0}, "on_each_pair's_order": {"agree": 14, "disagree": 1}}, "all methods": {"on_each_member's_sign": {"agree": 6, "disagree": 0}, "on_each_pair's_order": {"agree": 10, "disagree": 2, "too_close_to_tell": 3}}, "r²SCAN+rVV10 against rev-vdW-DF2": {"on_each_member's_sign": {"agree": 6, "disagree": 0}, "on_each_pair's_order": {"agree": 14, "disagree": 0, "too_close_to_tell": 1}, "mean_difference": -0.0567, "mean_absolute_difference_as_percent_of_the_mean_size": 5.4, "mean_absolute_difference_in_changes_between_members_as_percent_of_their_mean_size": 12.5}, "optB88-vdW against rev-vdW-DF2": {"on_each_member's_sign": {"agree": 6, "disagree": 0}, "on_each_pair's_order": {"agree": 14, "disagree": 0, "too_close_to_tell": 1}, "mean_difference": 0.035, "mean_absolute_difference_as_percent_of_the_mean_size": 3.7, "mean_absolute_difference_in_changes_between_members_as_percent_of_their_mean_size": 8.2}, "RPBE against rev-vdW-DF2": {"on_each_member's_sign": {"agree": 6, "disagree": 0}, "on_each_pair's_order": {"agree": 10, "disagree": 1, "too_close_to_tell": 4}, "mean_difference": 0.195, "mean_absolute_difference_as_percent_of_the_mean_size": 21.8, "mean_absolute_difference_in_changes_between_members_as_percent_of_their_mean_size": 49.9}}}, {"quantity": "the barrier, as the rise from the reactants to the highest of them, the top and the products, in eV", "methods_and_checks": ["Plane-wave PAW DFT. rev-vdW-DF2 made the structures and vibrations, from starts that learned potentials proposed, and r²SCAN+rVV10, optB88-vdW and RPBE are single points on those structures. optB88-vdW is close kin to rev-vdW-DF2, so their agreement shows little, and RPBE has no dispersion, so it binds large fragments too weakly. A star marks what is adsorbed. Each fragment is alone in its cell on a clean face, where a film that grows is crowded and rough. Energies are electronic, with no zero-point energy unless they say so. Against 15 barriers of small molecules on Ru, Rh, Ir and NiAl, derived from measurements (three are those of functionals that match molecular beams, one of them RPBE), the mean absolute error was 0.41 eV (46% of the mean size) in rev-vdW-DF2, 0.50 (55%) in r²SCAN+rVV10, 0.35 (39%) in optB88-vdW and 0.16 (18%) in RPBE. On average rev-vdW-DF2 put the 7 from the gas 0.56 eV (77%) too low, the 5 splittings on the surface 0.29 eV (31%) too low and the 3 recombinations 0.28 eV (22%) too high. In rev-vdW-DF2, 29 differences between them of over 0.2 eV (0.87 on average) were 58% off, and 86% had the right sign. So rev-vdW-DF2 missed our pass mark (0.2 eV and 25%, with differences under 50% off and 85% right in sign). RPBE met it. Trends between faces are barely tested. No measured case had a halogen, a precursor or a large ligand, or was on Mo or a silicide. In all 26 whole reactions that were checked against tabulated enthalpies (of metal halides, carbonyls and RuO₄), all four methods put the way from the gaseous precursor to the film too far uphill, by a mean 1.6 to 1.9 eV a molecule (47% to 57% of the mean size). Their spread doesn't show this error, and how it's shared among the steps is unknown."], "members": [{"member": "CsCl-type RuSi(110)", "note": "The saddle's mode hardly changes the reacting Ru–C distance, so it's mainly another motion, such as a turn, a slide or an approach to the slab. Ru(tmm)(CO)3* is taken as it lands from the gas, with no full bond from its Ru to the slab. A form with one may be much lower, and may be the one in which it lands on another face.", "rev-vdW-DF2": 1.46, "r²SCAN+rVV10": 1.47, "optB88-vdW": 1.49, "RPBE": 2.22}, {"member": "Ru(0001)", "note": "The reactants are still whole on both sides of this saddle, so it only changes how they're bound. Ru(CO)3* has a ligand that touches its Ru only by another atom than the usual C, which is 2.60 Å away.", "rev-vdW-DF2": 0.41, "r²SCAN+rVV10": 0.39, "optB88-vdW": 0.49, "RPBE": 0.68}, {"member": "Ru(10-11)", "note": "The saddle's mode hardly changes the reacting Ru–C distance, so it's mainly another motion, such as a turn, a slide or an approach to the slab. Further bonds part past its top. Ru(CO)3* has a ligand that touches its Ru only by another atom than the usual C, which is 2.82 Å away. ", "rev-vdW-DF2": 0.77, "r²SCAN+rVV10": 0.77, "optB88-vdW": 0.9, "RPBE": 0.98}, {"member": "Ru(10-15)", "note": "In DFT a rough band between a minimum of the reactants and one of the products showed no saddle above both, so the top is the highest minimum on it. On PET-MAD the molecule broke as it landed in 10 of 64 tries, so it probably also has a faster way to split than this one.", "rev-vdW-DF2": 0.25, "r²SCAN+rVV10": 0.26, "optB88-vdW": 0.34, "RPBE": 0.19}, {"member": "RuAl(100)", "note": "The reactants are still whole on both sides of this saddle, so it only changes how they're bound. Ru(tmm)(CO)3* is taken as it lands from the gas, with no full bond from its Ru to the slab. A form with one may be much lower, and may be the one in which it lands on another face.", "rev-vdW-DF2": 0.27, "r²SCAN+rVV10": 0.34, "optB88-vdW": 0.27, "RPBE": 0.3}, {"member": "RuAl(110)", "note": "The reactants are still whole on both sides of this saddle, so it only changes how they're bound. Ru(tmm)(CO)3* has a pose 0.35 eV lower in rev-vdW-DF2 that counts as broken, though its Ru–C distance is only 2.81 Å, so its energy depends on where a bond is taken to end.", "rev-vdW-DF2": 0.22, "r²SCAN+rVV10": 0.12, "optB88-vdW": 0.28, "RPBE": 0.34}], "agreement": {"margin": 0.05, "all methods but RPBE": {"on_each_member's_sign": {"agree": 6, "disagree": 0}, "on_each_pair's_order": {"agree": 11, "disagree": 1, "too_close_to_tell": 3}}, "all methods": {"on_each_member's_sign": {"agree": 6, "disagree": 0}, "on_each_pair's_order": {"agree": 11, "disagree": 2, "too_close_to_tell": 2}}, "r²SCAN+rVV10 against rev-vdW-DF2": {"on_each_member's_sign": {"agree": 6, "disagree": 0}, "on_each_pair's_order": {"agree": 11, "disagree": 0, "too_close_to_tell": 4}, "mean_difference": -0.005, "mean_absolute_difference_as_percent_of_the_mean_size": 6.2, "mean_absolute_difference_in_changes_between_members_as_percent_of_their_mean_size": 12.0}, "optB88-vdW against rev-vdW-DF2": {"on_each_member's_sign": {"agree": 6, "disagree": 0}, "on_each_pair's_order": {"agree": 12, "disagree": 0, "too_close_to_tell": 3}, "mean_difference": 0.065, "mean_absolute_difference_as_percent_of_the_mean_size": 11.5, "mean_absolute_difference_in_changes_between_members_as_percent_of_their_mean_size": 10.8}, "RPBE against rev-vdW-DF2": {"on_each_member's_sign": {"agree": 6, "disagree": 0}, "on_each_pair's_order": {"agree": 12, "disagree": 0, "too_close_to_tell": 3}, "mean_difference": 0.222, "mean_absolute_difference_as_percent_of_the_mean_size": 42.9, "mean_absolute_difference_in_changes_between_members_as_percent_of_their_mean_size": 62.2}}}]}